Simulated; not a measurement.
{"formula": "Mg3V2O8", "space_group": "R-3m", "property": "relaxed structure and formation energy", "method": {"name": "r²SCAN", "program": "dft", "known_error": "On oxides and halides in our tests, it missed measured formation enthalpies by 0.07 eV per atom and volumes by 1% on average. Its competing phases and elements may have used any of our builds. Put on one zero, their energies agreed within 0.13 meV per atom in nine of ten, but about one magnetic run in fifty ended in another state."}, "notes": ["A learned potential took the relaxation's first steps, and DFT finished it. No distortion of lower symmetry was looked for, except any that an order of spins or orbitals brings, so the crystal may be unstable against one.", "The hull is built from a list of measured and predicted phases of these elements, in the same method. Most of those were relaxed by a learned potential and then loosely by DFT, which in a few left the potential's cell as it was.", "In our tests the cohesive energies of 22 transition metals missed by 0.4 eV per atom on average, and a compound carries its elements' errors in proportion.", "A label such as O1 counts that element's sites, in the structure's order.", "The formation energy is relative to hcp Mg, bcc V and O₂ molecules.", "The relaxed crystal is itself among the listed phases, one from the Materials Project.", "In our tests on thirteen oxides of pentavalent V, the gap in r²SCAN was from 13% narrower than the measured one to 30% wider, and more often wider."], "values": {"formation_energy_eV_per_atom": -2.82, "energy_above_hull_meV_per_atom": 19, "cohesive_energy_eV_per_atom": 5.68, "band_gap_eV": 3.72, "gap_is_direct": false, "least_direct_gap_eV": 3.73, "density_g_per_cm3": 3.53, "volume_Å3_per_atom": 10.94, "magnetic_order": "none", "dimensions_of_bonding": 3, "is_polar": false, "nearest_neighbours_Å": {"V–O": 1.7, "Mg–O": 2.03}, "neighbours": {"Mg": "6 O (2 at 2.03 and 4 at 2.13 Å) [MgO₆ octahedron, angles 81 to 99°]", "V": "4 O (3 at 1.70 and 1 at 1.80 Å) [VO₄ tetrahedron]", "O1": "1 V at 1.80 Å and 3 Mg at 2.03 Å", "O2": "1 V at 1.70 Å and 2 Mg at 2.13 Å"}, "shortest_distances_of_other_pairs_Å": {"Mg–Mg": 3.0, "Mg–V": 3.35, "V–V": 3.41}, "lowest_mixture_of_other_formulas": [{"formula": "Mg2V2O7", "space_group": "P2_1/c", "share_of_atoms": 0.846, "formation_energy_eV_per_atom": -2.782, "structure_is_from": "the Materials Project"}, {"formula": "MgO", "space_group": "Fm-3m", "share_of_atoms": 0.154, "formation_energy_eV_per_atom": -2.973, "structure_is_from": "the Materials Project"}], "energy_above_that_mixture_meV_per_atom": -8}, "measured": ["Measured on Mg3V2O8 (orthorhombic, Cmce): density 3.473 g/cm³ (calculated from X-ray cell).", "Measured on Mg3V2O8 (orthorhombic, Cmce): density 3.473 g/cm³ (calculated from unit cell, X-ray).", "Measured on Mg3(VO4)2 (Cmce): optical gap 3.85 eV (fundamental absorption boundary, optical absorption)."], "structure": {"cell": {"a": 5.992, "c": 13.728}, "sites": [["Mg", "9d", 0.5, 0, 0.5], ["V", "6c", 0, 0, 0.3759], ["O", "6c", 0, 0, 0.2445], ["O", "18h", 0.154, 0.846, 0.5824]], "relaxed_in": "r²SCAN", "before_relaxation": {"source": "a calculated one from the Materials Project", "space_group": "R-3m", "cell": {"a": 5.995, "c": 13.732}, "sites": [["Mg", "9d", 0.5, 0, 0.5], ["V", "6c", 0, 0, 0.376], ["O", "6c", 0, 0, 0.2444], ["O", "18h", 0.1549, 0.8451, 0.5822]]}}, "notes_on_the_results": {"notes": ["Through its 6 O, Mg shares edges with 4 Mg, and corners with 6 V. Through its 4 O, V shares corners with 9 Mg.", "The crystal lies 19 meV per atom above another structure of this formula, one from the Materials Project in space group Cmce. That structure has a formation energy of −2.839 eV per atom and 11.0 Å³ per atom, and is listed with 26 atoms in its primitive cell. On its own mesh of k-points, that structure's gap is 3.7 eV in r²SCAN. The Materials Project or the COD lists a sample in that space group.", "No moments survive from a start with parallel spins.", "The band gap is indirect, from Γ to a point near k = (0, 0.25, 0.42). The least direct gap lies at Γ. Here k is in the reciprocal axes of the conventional cell."]}, "run_times": {"relaxation_and_ground_state": ["r²SCAN single point, 2 runs (13 atoms): 9 s (4×4×4 k-mesh, spin-polarised) and 11 s (7×7×7 k-mesh) on 4 vCPUs (AMD EPYC).", "r²SCAN relaxation (13 atoms, 4×4×4 k-mesh, 6 steps): 10 s on 4 vCPUs (AMD EPYC).", "r²SCAN single point with band energies, 2 runs (13 atoms, 4×4×4 k-mesh): 9 s (bands at 31 k-points) and 12 s (bands at 61 k-points) on 4 vCPUs (AMD EPYC).", "Together these used 3.4 vCPU-minutes."]}}